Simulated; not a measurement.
{"formula": "C11H9N5S", "space_group": "P-1", "property": "band gap under pressure", "method": {"name": "r²SCAN+rVV10, from cells of slightly less and more volume with the shape and atoms relaxed, at 0 K", "program": "dft", "known_error": "In our tests of r²SCAN on nine mostly stiff crystals without moments, the gap's dE/d ln V was on average 1.0 eV from the measured one and its dE/dP 7 meV per GPa, though a soft crystal's error per GPa can be many times that."}, "notes": ["Its molecules, chains or layers are only weakly bound to one another, so the modulus, and any slope per GPa, is rough."], "caution": "Some of these results are doubtful; see the notes after them.", "values": {"gap_slope_with_pressure_meV_per_GPa": -127, "gap_slope_with_log_volume_eV": 1.33, "least_direct_gap_slope_with_log_volume_eV": 0.98, "hydrostatic_bulk_modulus_GPa": 10.4}, "structure": {"cell": {"a": 6.665, "b": 7.62, "c": 11.279, "alpha": 91.15, "beta": 94.48, "gamma": 104.72}, "sites": [["C", "2i", 0.1027, 0.3201, 0.1751], ["C", "2i", 0.1666, 0.5197, 0.1857], ["C", "2i", 0.2214, 0.2986, 0.5863], ["C", "2i", 0.2246, 0.1937, 0.6841], ["C", "2i", 0.2629, 0.8019, 0.2716], ["C", "2i", 0.2748, 0.4885, 0.5998], ["C", "2i", 0.275, 0.6022, 0.4973], ["C", "2i", 0.2777, 0.2778, 0.7982], ["C", "2i", 0.28, 0.1681, 0.8981], ["C", "2i", 0.3299, 0.4676, 0.8132], ["C", "2i", 0.3306, 0.5714, 0.7138], ["H", "2i", 0.0234, 0.7319, 0.7686], ["H", "2i", 0.0498, 0.2787, 0.0829], ["H", "2i", 0.1787, 0.2345, 0.4982], ["H", "2i", 0.1854, 0.0471, 0.6733], ["H", "2i", 0.2298, 0.2607, 0.2052], ["H", "2i", 0.2664, 0.9107, 0.1001], ["H", "2i", 0.3281, 0.7491, 0.5109], ["H", "2i", 0.3669, 0.5315, 0.9017], ["H", "2i", 0.3765, 0.7185, 0.7237], ["N", "2i", 0.1854, 0.6299, 0.0984], ["N", "2i", 0.2132, 0.5217, 0.3948], ["N", "2i", 0.2148, 0.6165, 0.2941], ["N", "2i", 0.2433, 0.7997, 0.152], ["N", "2i", 0.2822, 0.0768, 0.9786], ["S", "2i", 0.3252, 0.9834, 0.3647]], "relaxed_in": "r²SCAN+rVV10", "starting_structure": "a measured one from the Crystallography Open Database"}, "ground_state": {"method": "r²SCAN+rVV10", "program": "dft", "energy_above_hull_meV_per_atom": 277, "band_gap_eV": 1.76, "magnetic_order": "none"}, "notes_on_the_results": {"notes": ["With 2% less and more volume (steps of 0.02 in ln V), and the shape and atoms relaxed, the pressure changes by +0.23 and −0.19 GPa, which is a bulk modulus of 10.4 GPa. Each 1% of volume changes a by 0.42%, b by 0.38% and c by 0.16%, and the angles too.", "The r²SCAN+rVV10 gap changes by −27 meV when squeezed and by +26 meV when stretched, so dE/d ln V is 1.33 eV and dE/dP is −127.2 meV per GPa.", "The least direct gap changes by −21 meV when squeezed and by +18 meV when stretched, so its dE/d ln V is 0.98 eV and its dE/dP is −93.8 meV per GPa.", "A slope of under 1 eV in the volume is within the method's error, so even its sign is unsure.", "The remaining notes are on the crystal's structure and ground state.", "Its volume ends 6% smaller than in the measured structure from which it began. The calculation leaves out thermal and zero-point expansion.", "In our tests on crystals of molecules, so narrow a gap in r²SCAN+rVV10 was typically 25 to 40% narrower than HSE06's, which may itself be too narrow."]}, "run_times": {"this_property": ["r²SCAN+rVV10 relaxation in a fixed cell, 11 runs (52 atoms, 80 k-points): from 41 s (6 steps) to 2.3 min (11 steps) on 16 vCPUs, summing to 17 min.", "r²SCAN+rVV10 single point with band energies, 3 runs (52 atoms, 18 k-points, bands at 37 k-points): 13 to 20 s each on 16 vCPUs (Intel Xeon), summing to 49 s.", "Together these used 4.7 vCPU-hours."]}}